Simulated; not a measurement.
{"formula": "Y4ZrN5", "space_group": "I4/m", "property": "surface energy and work function", "of": {"face": "(0 0 1)", "termination": "Y4ZrN5, with Y4ZrN5 at 2.41 Å beneath it as cut"}, "method": {"name": "r²SCAN on a slab", "program": "dft", "known_error": "In our r²SCAN tests, work functions were 0.2 eV too low on average and up to 0.7 (37 faces of 16 crystals), and five elements' mean surface energies within 21% of measurement; compounds' are untested."}, "notes": ["Those differ slightly, which adds to the error of any difference between the runs, and can by itself fail a check.", "The surface stress is rough: in our test on one face of a metal, it went from 0.8 to 1.9 N/m with the mesh and the thickness.", "The cut breaks 20.7 Y–Y (3.40 to 3.42 Å), 13.8 Y–N (2.41 Å), 13.8 Y–Zr (3.41 Å) and 3.4 Zr–N (2.41 Å) bonds per nm², for the two new faces together.", "The slab is bare and stoichiometric. A learned potential (PET-OMat) chose its cut and starting positions, from which r²SCAN relaxed it. A reconstruction may have been missed, and no other thickness was tried."], "structure": {"cell": {"a": 7.617, "c": 4.824}, "sites": [["Y", "8h", 0.2008, 0.3996, 0], ["Zr", "2a", 0, 0, 0], ["N", "2b", 0, 0, 0.5], ["N", "8h", 0.0953, 0.7132, 0]], "relaxed_in": "r²SCAN", "starting_structure": "a calculated one from the Alexandria database", "slab": {"atoms": 50, "thickness_A": 12.1, "surface_cell": {"a": 7.62, "b": 7.62, "gamma": 90.0}}}, "values": {"surface_energy_J_per_m2": 1.18, "work_function_eV": 1.8, "tensile_surface_stress_averaged_over_directions_N_per_m": 2.4, "outer_atoms_move_out_from_slab_middle_A": {"N": {"least": -0.16, "greatest": -0.05}, "Zr": -0.23, "Y": -0.04}}, "ground_state": {"method": "r²SCAN", "program": "dft", "energy_above_hull_meV_per_atom": 9, "magnetic_order": "none"}, "run_times": {"this_property": ["The learned potential PET-OMat, first guess at the structure, which DFT may not use (10 atoms): 13 s on 4 vCPUs (Intel Xeon).", "The learned potential PET-OMat, screening and relaxations of candidate slabs, 3 runs (at most 112 atoms): from 42 s (1 face) to 2.6 min (14 faces) on 16 vCPUs, summing to 4.0 min.", "r²SCAN relaxation in a fixed cell, 2 runs (cell with vacuum, 6 steps): 1.9 min (50 atoms, 25 k-points) and 5.5 min (30 atoms, 40 k-points) on 4 vCPUs (Intel Xeon).", "r²SCAN single point, 3 runs: from 61 s (10 atoms, 1,872 k-points) to 7.2 min (50 atoms, 64 k-points, cell with vacuum) on 4 vCPUs, summing to 9.3 min.", "r²SCAN single point (10 atoms, 1,728 k-points): 51 s on 16 vCPUs (Intel Xeon Platinum 8488C).", "r²SCAN single point (30 atoms, 96 k-points, cell with vacuum): 5 s on one H100 GPU.", "r²SCAN relaxation in a fixed cell, 3 runs (cell with vacuum): from 40 s (30 atoms, 64 k-points, 7 steps) to 1.7 min (60 atoms, 24 k-points, 6 steps) on 16 vCPUs (AMD EPYC), summing to 3.6 min.", "r²SCAN single point (30 atoms, 144 k-points, cell with vacuum): 51 s on 16 vCPUs (AMD EPYC).", "r²SCAN single point, 3 runs: from 55 s (20 atoms, 864 k-points) to 2.0 min (60 atoms, 48 k-points, cell with vacuum) on 16 vCPUs (AMD EPYC), summing to 4.3 min.", "Together these used 4.8 vCPU-hours and 5 s of an H100.", "These runs were for 5 cuts of its faces together."]}}